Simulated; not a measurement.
{"formula": "BaLaMnO4", "space_group": "Pnma", "property": "effective masses", "method": {"name": "r²SCAN+U without spin–orbit coupling or phonons, as the bare bands' conductivity masses, averaged over each edge's carriers at 300 K", "program": "The DFT code and BoltzTraP2 26.3.1"}, "notes": ["A carrier's mass is the harmonic mean over directions.", "The distance to the next band is the least at one k-point, among the states within 0.1 eV of the edge.", "The moments are held in their order, which a real crystal may have lost at 300 K. Another order, even of nearly the same energy, can halve or double a heavy mass.", "Values are capped at 50 mₑ. A heavier mass is only rough, and the interpolation's noise can make it far too light.", "These masses can depend strongly on the U, and with the same U two codes differed by a quarter in one of our tests. Real carriers in such a crystal may hop as small polarons, which are left out.", "Coordinates of k are in the reciprocal axes of the conventional cell.", "The remaining notes are on the crystal's structure and ground state.", "In our tests on oxides, the gap in r²SCAN with a U missed measured ones by 0.5 eV on average, and was about as often too wide as too narrow.", "r²SCAN+U can choose the wrong magnetic order, or give one to a crystal that really has none."], "caution": "Some of these results are doubtful; see the notes after them.", "structure": {"cell": {"a": 6.965, "b": 5.745, "c": 10.289}, "sites": [["Ba", "4c", 0.1559, 0.25, 0.4249], ["La", "4c", 0.0087, 0.25, 0.7911], ["Mn", "4c", 0.1683, 0.25, 0.0778], ["O", "4a", 0, 0, 0], ["O", "4c", 0.3453, 0.25, 0.9183], ["O", "8d", 0.2214, 0.5198, 0.6827]], "relaxed_in": "r²SCAN+U (U = 1.7 eV on Mn)", "starting_structure": "a guess, made by putting other elements into another crystal's structure, and relaxing or resizing it with learned potentials"}, "values": {"electron_mass_mₑ": 16, "electron_masses_by_direction_mₑ": {"along b": 7.4, "along c": 24, "along a": "over 50"}, "electron_density_of_states_mass_mₑ": 17, "effective_density_of_conduction_states_at_300_K_per_cm3": 1.8e+21, "conduction_bottom_at": "near k = (0.08, 0.2, 0)", "distance_to_the_next_conduction_band_of_its_spin_eV": 0.0, "hole_mass_mₑ": 8.1, "hole_masses_by_direction_mₑ": {"along c": 3.7, "along b": 13, "along a": "over 50"}, "hole_density_of_states_mass_mₑ": 9.4, "effective_density_of_valence_states_at_300_K_per_cm3": 7.2e+20, "valence_top_at": "Γ", "distance_to_the_next_valence_band_of_its_spin_eV": 0.0}, "ground_state": {"method": "r²SCAN+U", "program": "dft", "energy_above_hull_meV_per_atom": 0, "magnetic_order": "antiferromagnetic"}, "notes_on_the_results": {"notes": ["Electrons, whose edge lies at a point near k = (0.08, 0.2, 0): 7.44 mₑ along b, 23.8 along c and 73 along a, with a harmonic mean of 15.8. Their density-of-states mass, with all bands and valleys, is 17.5 mₑ. At the edge's own wavevector, the next band of its spin lies 0.10 eV higher. Among the states within 0.1 eV of the edge, that vertical distance falls to zero.", "Holes, whose edge lies at Γ: 3.67 mₑ along c, 13.2 along b and 50 along a, with a harmonic mean of 8.14. Their density-of-states mass, with all bands and valleys, is 9.36 mₑ. At the edge's own wavevector, the next band of its spin lies 0.21 eV lower. Among the states within 0.1 eV of the edge, that vertical distance falls to zero.", "The gap of these bands, 2.01 eV, is well under HSE06's, 3.40, but HSE06 can overstate the gaps of such compounds, so either may be the nearer.", "The remaining notes are on the crystal's structure and ground state.", "In rougher runs, whose k-points may differ, another magnetic order lies only 1.7 meV per Mn above the one that is given, and has a gap in r²SCAN+U that is about 0.4 eV narrower."], "on_the_method": {"known_error": "We have no test on magnets or on bands as narrow as its electrons' and holes', whose masses depend strongly on the functional and the U, and whose real carriers often hop as small polarons."}}, "run_times": {"this_property": ["r²SCAN+U single point with band energies, 6 runs (28 atoms, 96 k-points, spin-polarised): from 34 s (bands at 1 k-point) to 3.6 min (bands at 320 k-points) on 16 vCPUs, summing to 13 min.", "BoltzTraP2, band interpolation and Boltzmann transport (28 atoms, 8 bands, 313 irreducible k-points): 4 s on 4 vCPUs (AMD EPYC).", "Together these used 3.4 vCPU-hours."]}}